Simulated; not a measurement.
{"formula": "C10H16MnO9S", "space_group": "P2_1", "property": "magnetic ordering temperature, exchange couplings and magnons", "method": {"name": "r²SCAN+rVV10 fit to collinear orders' energies, with a classical Monte Carlo", "program": "The DFT code and UppASD 6.0.2", "known_error": "On insulators in our tests, it came within a quarter of the measured ordering temperature for 8 of 17, and was mostly too high."}, "notes": ["These values belong to the calculated collinear order, which may well not be the real one, and another order would have others.", "The couplings are from the energies of collinear orders, with the relaxed crystal held. 11 runs were made, in cells of up to 148 atoms. The k-meshes have 8 to 16 points.", "The model leaves out anisotropy, which can hold a collinear order against a small gain.", "The Curie–Weiss temperature is much rougher than an ordering temperature, and can have the wrong sign where couplings compete.", "A coupling's neighbours are the number of such pairs that an atom of its first site has, on average.", "With the same couplings, quantum spins S would have mean-field and Curie–Weiss temperatures (S + 1)/S times as large as these classical ones.", "For Cr, Mn, Fe and Ni, r²SCAN's couplings are about 1.2 to 2.2 times too strong (judging by Alaei et al., arXiv:2504.15764). Classical spins order too low, which partly hides that in the temperature.", "The remaining notes are on the crystal's structure and ground state.", "Without a U, the gap in r²SCAN+rVV10 of a compound with moments on an open d shell can be several times too narrow.", "r²SCAN+rVV10 can choose the wrong magnetic order, or give one to a crystal that really has none."], "caution": "Some of these results are doubtful; see the notes after them.", "values": {"neel_temperature_K": null, "mean_field_temperature_K": null, "curie_weiss_temperature_K": -1.4, "model_keeps_the_order": false, "magnon_bandwidth_meV": null, "mean_spins_with_what_they_induce_μB": {"Mn": 5.0}, "chief_couplings": [{"pair": "Mn–Mn", "distance_Å": 5.01, "neighbours": 2, "spins": "parallel", "J_meV": -0.05}, {"pair": "Mn–Mn", "distance_Å": 6.09, "neighbours": 2, "spins": "opposed", "J_meV": 0.0}, {"pair": "Mn–Mn", "distance_Å": 7.29, "neighbours": 2, "spins": "opposed", "J_meV": -0.13}]}, "structure": {"cell": {"a": 5.008, "b": 11.23, "c": 11.917, "beta": 95.19}, "sites": [["Mn", "2a", 0.0706, 0.0018, 0.4079], ["H", "2a", 0.0543, 0.3087, 0.8605], ["H", "2a", 0.0779, 0.445, 0.3844], ["H", "2a", 0.1469, 0.5835, 0.404], ["H", "2a", 0.1424, 0.4371, 0.1106], ["H", "2a", 0.2447, 0.8568, 0.9982], ["H", "2a", 0.2518, 0.2152, 0.4132], ["H", "2a", 0.295, 0.8787, 0.8137], ["H", "2a", 0.3683, 0.0382, 0.2277], ["H", "2a", 0.3635, 0.8206, 0.4719], ["H", "2a", 0.4174, 0.2195, 0.7979], ["H", "2a", 0.4117, 0.1258, 0.6779], ["H", "2a", 0.4297, 0.4868, 0.959], ["H", "2a", 0.4833, 0.9243, 0.2897], ["H", "2a", 0.5154, 0.8411, 0.7134], ["H", "2a", 0.5134, 0.1389, 0.4193], ["H", "2a", 0.4583, 0.4296, 0.4783], ["C", "2a", 0.0212, 0.6183, 0.1344], ["C", "2a", 0.0493, 0.7366, 0.1018], ["C", "2a", 0.1067, 0.2588, 0.6648], ["C", "2a", 0.1561, 0.7406, 0.6985], ["C", "2a", 0.1624, 0.5288, 0.0838], ["C", "2a", 0.221, 0.7642, 0.0205], ["C", "2a", 0.2866, 0.1718, 0.7346], ["C", "2a", 0.326, 0.5571, 0.9999], ["C", "2a", 0.3583, 0.6755, 0.9677], ["C", "2a", 0.3776, 0.8039, 0.7702], ["O", "2a", 0.0545, 0.2986, 0.3274], ["O", "2a", 0.1185, 0.7244, 0.3762], ["O", "2a", 0.1373, 0.082, 0.7851], ["O", "2a", 0.1536, 0.5032, 0.44], ["O", "2a", 0.2003, 0.3627, 0.6528], ["O", "2a", 0.1968, 0.635, 0.6658], ["O", "2a", 0.3149, 0.9656, 0.2656], ["O", "2a", 0.3496, 0.1504, 0.4568], ["O", "2a", 0.3601, 0.8959, 0.5123], ["S", "2a", 0.4149, 0.2122, 0.1328]], "relaxed_in": "r²SCAN+rVV10", "starting_structure": "a measured one from the Crystallography Open Database"}, "ground_state": {"method": "r²SCAN+rVV10", "program": "dft", "energy_above_hull_meV_per_atom": 142, "magnetic_order": "antiferromagnetic", "kind_of_order_is_decided_in_this_method": false}, "notes_on_the_results": {"notes": ["They are fitted to E = −Σ J e·e over pairs of unit vectors, so a positive J favours parallel spins. There are 4 couplings, out to 11.2 Å, which take in those of longer bonds. Of the couplings, 1 is too small to tell from none, and taken as none. The fit has no separate term for one bond within that reach, at 8.44 Å, so its coupling is either missing or taken in by others. The fit misses the energies by 0.00 meV per spin, where those energies span 0.35 meV per spin. One of the orders lies 0.09 meV per spin below the calculated order.", "All of one atom's couplings add up to: Mn +0.17 meV. In such a sum each counts as positive where it favours this order. In the model, parallel spins lie 0.27 meV per spin above this order, with the structure held.", "Cooled in UppASD, the model ends in a spiral or canted state, 0.09 meV per spin below this order. That gain is 50.5% of the cooled state's energy. In that state the Mn–Mn pairs at 5.01 Å that are parallel in this order have a mean cosine of −1.00, and the Mn–Mn pairs at 6.09 Å that are opposed in this order have a mean cosine of +1.00.", "In a classical Monte Carlo (UppASD) the cooled state orders at 0.49 K, against 1.3 K in mean field. Since that state isn't the collinear order that was calculated, neither of its temperatures is given as a value. In one direction its order has next to no stiffness, since its layers or chains are hardly coupled or since couplings cancel, and a lone layer or chain of such spins never quite orders. So the Monte Carlo's figure is only an estimate: the temperature at which the order spreads across the finite sample that was simulated, or across one of its layers. Whether and where the real crystal orders would depend on its anisotropy and on quantum fluctuations, which are left out.", "The remaining notes are on the crystal's structure and ground state.", "Its volume ends 6% smaller than in the measured structure from which it began. The calculation leaves out thermal and zero-point expansion.", "The magnetic order is undecided, since the lowest states are too close to rank with confidence.", "The gap depends on the order: in r²SCAN+rVV10 and on the same k-points, another state, with a net moment of 5.0 μB per formula unit, has a gap that is 0.06 eV narrower."]}, "run_times": {"this_property": ["r²SCAN+rVV10 single point, 11 runs (spin-polarised): from 22 s (74 atoms, 16 k-points) to 54 s (148 atoms, 12 k-points) on 16 vCPUs (AMD EPYC), summing to 6.3 min.", "UppASD, classical Heisenberg Monte Carlo temperature scan with the model's ground state (2 spins and 6 couplings per cell, supercells of some thousands of spins): 88 s on 16 vCPUs (AMD EPYC).", "Together these used 2.1 vCPU-hours."]}}